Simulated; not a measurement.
{"formula": "RbH2AsO4", "space_group": "Fdd2", "property": "Bader charges", "method": {"name": "r²SCAN, with Bader's analysis of the density", "program": "our DFT code", "known_error": "In our tests on over 100 crystals, our DFT code's and VASP's mean charges of an element differed by 0.01 e in the median, and by about 0.3 e at most, in perchlorates, where our DFT code's match a calculation with all the electrons."}, "notes": ["A Bader charge is not an oxidation state: in a salt it's usually smaller, and in an alloy it also counts how the atoms share the space.", "Our own script averages the atoms' charges, and gives any maximum of the density on a bond between two like atoms of a non-metal or metalloid to those atoms.", "The remaining notes are on the crystal's structure and ground state.", "The gap in r²SCAN is typically 20 to 30% too narrow, by our tests."], "values": {"mean_charges_e": {"Rb": 0.9, "H": 0.66, "As": 2.8, "O": -1.25}, "mean_basin_volumes_Å3": {"Rb": 27.0, "H": 1.3, "As": 8.3, "O": 18.6}}, "structure": {"cell": {"a": 11.002, "b": 11.185, "c": 7.453}, "sites": [["Rb", "8a", 0, 0, 0], ["H", "16b", 0.0665, 0.2154, 0.631], ["As", "8a", 0, 0, 0.5191], ["O", "16b", 0.0329, 0.3781, 0.1368], ["O", "16b", 0.1302, 0.2826, 0.6259]], "relaxed_in": "r²SCAN", "starting_structure": "a calculated one from the Open Quantum Materials Database"}, "ground_state": {"method": "r²SCAN", "program": "our DFT code", "energy_above_hull_meV_per_atom": 0, "magnetic_order": "none"}, "notes_on_the_results": {"notes": ["The basins leave out 2% of the cell, where the density is under 0.001 electrons per bohr³."]}, "run_times": {"this_property": ["Our DFT code, r²SCAN single point with Bader charges (16 atoms, 192 k-points): 37 s on 4 vCPUs (Intel Xeon)."]}}